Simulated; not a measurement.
{"formula": "HgZn2Te3", "space_group": "Cc", "property": "surface energy and band edges", "of": {"face": "(1 1 0)", "terminations": ["Te, with Hg at 0.26 Å and Te at 1.17 Å beneath it as cut", "Hg, with Te at 0.25 Å and Zn at 1.04 Å beneath it as cut"]}, "method": {"name": "r²SCAN+rVV10 on a slab", "program": "dft"}, "notes": ["The cut breaks 5.2 Hg–Te (2.81 to 2.82 Å) and 3.5 Zn–Te (2.63 to 2.65 Å) bonds per nm², for the two new faces together.", "The slab's two sides differ, so its energy and stress are their means, and any pair of numbers is in the order of the terminations.", "The slab is bare and stoichiometric. A learned potential (PET-OMat) chose its cut.", "The values leave out spin–orbit coupling.", "The remaining notes are on the crystal's structure and ground state.", "Without spin–orbit coupling, a narrow gap in r²SCAN+rVV10 of a compound of Sb, Te, Hg or Tl can be too wide as well as too narrow.", "With spin–orbit coupling a gap in r²SCAN+rVV10 is usually too narrow, so it needn't be nearer the real one than the gap without."], "caution": "Some of these results are doubtful; see the notes after them.", "structure": {"cell": {"a": 7.609, "b": 13.22, "c": 7.603, "beta": 109.23}, "sites": [["Hg", "4a", 0, 0.0868, 0], ["Zn", "4a", 0.0021, 0.2538, 0.5027], ["Zn", "4a", 0.0018, 0.417, 0.0013], ["Te", "4a", 0.1088, 0.418, 0.3689], ["Te", "4a", 0.1344, 0.2604, 0.871], ["Te", "4a", 0.1372, 0.0925, 0.3911]], "relaxed_in": "r²SCAN+rVV10", "starting_structure": "a calculated one from the Alexandria database", "slab": {"atoms": 36, "thickness_A": 18.9, "surface_cell": {"a": 7.6, "b": 7.63, "gamma": 99.5}}}, "values": {"mean_surface_energy_J_per_m2": null, "ionisation_energy_eV": null, "electron_affinity_eV": null}, "ground_state": {"method": "r²SCAN+rVV10", "program": "dft", "energy_above_hull_meV_per_atom": 4, "magnetic_order": "none"}, "notes_on_the_results": {"notes": ["As cut, the slab has an electric field inside, from a polar cut or from charge that passes between its sides, and it wasn't relaxed. Another termination of this face needn't have one. Such a field tilts a slab's levels, and makes its energy depend on its thickness. So its figures are unreliable, and none is given as a value."], "on_the_method": {"known_error": "None applies, since it gives no value."}}, "run_times": {"this_property": ["The learned potential PET-OMat, first guess at the structure, which DFT may not use (12 atoms): 6 s on 4 vCPUs (AMD EPYC).", "The learned potential PET-OMat, screening and relaxations of candidate slabs, 3 runs (at most 128 atoms): from 53 s (1 face) to 5.4 min (14 faces) on 16 vCPUs, summing to 7.6 min.", "r²SCAN+rVV10 relaxation in a fixed cell, 7 runs (cell with vacuum): from 32 s (24 atoms, 9 k-points, 6 steps) to 4.8 min (96 atoms, 4 k-points, 6 steps) on 16 vCPUs (AMD EPYC), summing to 13 min.", "r²SCAN+rVV10 single point, 18 runs: from 16 s (12 atoms, 96 k-points) to 3.6 min (36 atoms, 64 k-points, cell with vacuum) on 16 vCPUs (AMD EPYC), summing to 25 min.", "r²SCAN+rVV10 single point with band energies, 3 runs (cell with vacuum): from 79 s (36 atoms, 16 k-points, bands at 20 k-points) to 8.1 min (96 atoms, 9 k-points, bands at 12 k-points) on 16 vCPUs (AMD EPYC), summing to 13 min.", "r²SCAN+rVV10 single point with band energies, 2 runs (12 atoms, bands at 1 k-point): 18 s (36 k-points) and 24 s (4×4×4 k-mesh) on 4 vCPUs (AMD EPYC).", "HSE06 single point (12 atoms, 36 k-points): 22 s on 16 vCPUs (AMD EPYC).", "HSE06 single point, 2 runs (24 atoms, 9 k-points, cell with vacuum): 11 to 14 min each on 16 vCPUs (AMD EPYC).", "HSE06 single point (60 atoms, 4 k-points, cell with vacuum): 2.9 h on 32 vCPUs (Intel Xeon).", "Together these used 114 vCPU-hours.", "These runs were for 4 cuts of its faces together."]}}